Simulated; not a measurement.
{"property": "capture of carriers at a defect's level", "host": "bulk hexagonal BN", "formula": "BN", "space_group": "P6_3/mmc", "defect": "Mg on a site of B", "symbol": "Mg_B", "level": "(0/-1)", "series": ["Capture at the levels of Mg_B in bulk hexagonal BN", "Capture at the (0/-1) level of Mg_B in bulk hexagonal BN, alone and with a neighbouring defect", "Capture at the (0/-1) level of defects on a site of B in bulk hexagonal BN", "Capture at the (0/-1) level of Mg on a cation's site, in several hosts"], "method": "Every value is calculated by DFT, and not measured, in our plane-wave PAW DFT code. Each is under its method's name: the screened hybrid HSE06; DD-r²SCAN, which is r²SCAN with a share of 1/ε∞ = 0.262 of unscreened exact exchange; the middle-range hybrid HISS; or plain r²SCAN, whose gap is too narrow. The cell has 168 sites, on the measured lattice (Wyckoff, Crystal Structures, volume 1, 1963), with one mean-value k-point and smooth cutoffs centred on 480 eV (HSE06 and HISS) and 510 eV (DD-r²SCAN and r²SCAN). Each charge's start came from a search of many sites, shapes and spins in r²SCAN and HSE06, on an earlier build. HSE06 relaxed those starts. To find two states that a downhill path joins, one charge's structure is then given the other charge and relaxed. Each method relaxed both states at those spins, and followed each along the line through the minima, with closed shells kept unpolarised. Lower electronic states were searched for at both minima's structures, and not at the other points. The points take a looser SCF tolerance than the default, which moved a test's energy by under 0.2 meV. Where the carrier leaves its orbital on the defect, the difference of the two curves is extended as a straight line. Levels have Kumagai and Oba's correction (Phys. Rev. B 89, 195205), and count from that method's own band edges. The ions beyond the cell are added, as a second vibration that a point charge displaces, to the relaxation energies, Huang–Rhys factors, light, barriers and cross-sections. Cross-sections follow Alkauskas, Yan and Van de Walle (Phys. Rev. B 90, 075202), on each method's anharmonic curves. All take HSE06's electron–phonon coupling with the bands within 26 meV of the edge, uncorrected for the cell's charge, and a point charge's Sommerfeld factor at HSE06's harmonic mean mass. That analysis is by our own code. There is no spin–orbit coupling, dispersion term, vibrational entropy or narrowing of the gap by vibrations.", "lab_check": {"result": "This kind missed most of the marks that were set before it was compared with measurements. Only its levels passed. The figures are HSE06's, mostly for Si, Ge and GaN, and no gate oxide or silicon nitride was checked.", "levels": "Passed in HSE06 and DD-r²SCAN, and missed in the other two. 55 of 57 were found, and missed by 0.13 eV on average (10% of the gap), and by up to 0.67. DD-r²SCAN's missed by 0.13, HISS's by 0.18 and r²SCAN's by 0.28. Differences within a host missed by 0.14 eV, which is 90% of their mean size, though those over 0.2 eV had the right sign in 93% of pairs. The only three in oxides (Ga₂O₃ and ZnO) were all about 0.4 eV too shallow (34 to 71% of their depth). HSE06's gaps of GaN and AlN are 8% too narrow, and the other hybrids' 5 to 16% too wide. Oxides' gaps may be further off.", "relaxation_energies": "Missed. 20 were too large by 0.17 eV on average (53% of the measured mean), as an offset and not a factor, and the other hybrids' were larger still. In GaN about 0.07 eV of that comes from how the measured ones are defined. Changes within a host were good to 28%, and those over 0.1 eV had the right sign in 96% of pairs. Ten phonon energies were 37% too low, largely as they leave out the ions beyond the cell.", "light": "Missed. All 16 energies were too low, by 0.45 eV on average (17%; DD-r²SCAN's missed by 12% and HISS's by 11%) and by up to 1.3 in ZnO, though changes over 0.2 eV within a host all had the right sign. Ten widths in GaN were within 11% on average, but their order was unreliable.", "cross_sections": "Missed badly. 30 of 44 got a value. The 16 that release under three times their relaxation energy were off by a median factor of 10, and by up to 10⁵. The other 14 were off by a median factor of about 6,000, and by up to 10¹⁰ or more, nearly all too low, as were all 7 at attractive centres.", "barriers": "Missed. The cross-sections' own had a value for only 11, which missed by 0.02 eV on average, or as much as their size. Of the 16 classical barriers on the curves, 8 were under 0.1 eV, and the rest were 0.12 to 2.3 eV. So a high barrier or a small cross-section here doesn't show that the real capture is slow."}, "known_error": "A random sample, of 69 levels of 25 defects, was repeated in HSE06 in a cell about twice as large, at one k-point. In gaps over 2 eV the levels moved by 0.3% of the gap on average, the relaxation energies by 1.5% of their mean and the barriers by 5% of theirs. In narrower gaps those were 1.3%, 7% and 27%, the last mostly in a few cases. Cross-sections typically moved under twofold, but at worst by over 10⁵ (in Ge). By the later, fuller set of those repeats, about one in nine distances between the minima, and one in seven Huang–Rhys factors, moved by 10% or more. Searching 26 crossings in all coordinates changed their barriers by about 20% of their mean, and lowered 5 by over 0.1 eV. In a small cell, VASP's HSE06 repeated 172 sums of the two relaxation energies to 0.3% of their mean in the wider gaps, and to 0.5% in the narrower. In one more it ended in another electronic state, and was 55% higher. A barrier that rests on an extended curve is rough. Searching 61 defects again, with three times the random moves, found a lower state at 7 of their 183 stable charges (4%).", "definitions": "Q is the mass-weighted distance along the straight line from the higher charge's minimum (x = 0) to the lower's (x = 1). A charge's relaxation energy is its energy at the other's structure above its own minimum. Its phonon energy is from the cell's curvature along Q about that minimum, and its Huang–Rhys factor counts the phonons in its relaxation. A barrier on the curves is the least classical energy at which the two states meet, with the carrier at its band's edge. Tunnelling or a crossing off the line can make a real activation energy far lower, and a repulsive centre's field adds to it. Marcus's is (released − λ)²/4λ, for the mean relaxation energy λ, where the two are within twofold. A capture is inverted if it releases more than the final charge's relaxation energy. Light's energies are vertical ones, between the level and that band's edge. They're given where they lie in the gap and both charges keep the carrier on the defect, and don't show that it glows. A width is at half height, for a Gaussian. It takes one vibration along the line for all those in the cell, and so is narrower than they would give wherever soft and stiff ones both take part. A cross-section is for direct capture by many phonons alone, into one final structure, and is the coefficient over √(3kT/m), with the density-of-states mass. It leaves out capture through excited or hydrogen-like states, other vibrations, Auger capture and light, so a real one can be far larger. The carrier is taken to be in its band, though many oxides trap holes by themselves. A host's atom between the sites, with an empty site beside it, has sometimes just swung aside by about 1 Å, with its bonds whole. A small v is a vacancy.", "notes_with_values_in_HSE06_unless_they_name_another_method": ["Some of these results are doubtful; see the notes after them."], "band_gap_eV": {"HSE06": 5.54, "DD-r²SCAN": 6.74, "HISS": 6.26, "r²SCAN": 4.79}, "level_above_valence_band_eV": {"HSE06": 1.84, "DD-r²SCAN": 2.46, "HISS": 2.21, "r²SCAN": 1.53}, "distance_between_the_minima_u½Å": {"HSE06": 1.97, "DD-r²SCAN": 1.68, "HISS": 1.4, "r²SCAN": 2.37}, "longest_move_of_an_atom_Å": {"HSE06": 0.32, "DD-r²SCAN": 0.2, "HISS": 0.13, "r²SCAN": 0.41}, "part_of_each_relaxation_energy_from_ions_beyond_the_cell_eV": 0.12, "states": [{"charge": 0, "net_spin_μB": 1, "structure_in_HSE06": "One Mg lies between the sites, with 4 N at 1.90 to 2.17 Å. A 3-fold site of B is empty, 1.20 Å from the Mg.", "relaxation_energy_eV": {"HSE06": 0.57, "DD-r²SCAN": 0.71, "HISS": 0.75, "r²SCAN": 0.48}, "phonon_energy_meV": {"HSE06": 35, "DD-r²SCAN": 44, "HISS": 52, "r²SCAN": 29}, "Huang_Rhys_factor": {"HSE06": 14.0, "DD-r²SCAN": 14.0, "HISS": 13.0, "r²SCAN": 13.0}}, {"charge": -1, "net_spin_μB": 0, "structure_in_HSE06": "One Mg lies between the sites, with 4 N at 1.88 to 2.25 Å. A 3-fold site of B is empty, 1.08 Å from the Mg.", "relaxation_energy_eV": {"HSE06": 0.66, "DD-r²SCAN": 0.79, "HISS": 0.82, "r²SCAN": 0.6}, "phonon_energy_meV": {"HSE06": 34, "DD-r²SCAN": 45, "HISS": 56, "r²SCAN": 27}, "Huang_Rhys_factor": {"HSE06": 16.0, "DD-r²SCAN": 16.0, "HISS": 13.0, "r²SCAN": 18.0}}], "electron_capture": {"reaction": "Mg_B(0) + e⁻ → Mg_B(-1)", "centre": "neutral", "energy_released_eV": {"HSE06": 3.7, "DD-r²SCAN": 4.28, "HISS": 4.04, "r²SCAN": 3.26}, "barrier_on_the_curves_eV": {"HSE06": "over 2.5", "DD-r²SCAN": "over 2.5", "HISS": "over 2.5", "r²SCAN": "over 2.5"}, "Marcus's_barrier_eV": {"HSE06": "over 2.5", "DD-r²SCAN": "over 2.5", "HISS": "over 2.5", "r²SCAN": "over 2.5"}, "emitted_light_eV": {"HSE06": 3.04, "DD-r²SCAN": 3.49, "HISS": 3.23, "r²SCAN": 2.66}, "its_width_at_0_K_eV": {"HSE06": 0.48, "DD-r²SCAN": 0.54, "HISS": 0.58, "r²SCAN": 0.44}, "absorbed_light_that_frees_the_carrier_eV": {"HSE06": 4.28, "DD-r²SCAN": 4.99, "HISS": 4.79, "r²SCAN": 3.75}, "doubts_on_the_cross_section": "In HSE06 the capture releases over three times its relaxation energy, where one vibration gives far too little, and other routes usually take over.", "direct_multiphonon_cross_section_at_300_K_cm²": {"HSE06": "under 1e-24", "DD-r²SCAN": "under 1e-24", "HISS": "under 1e-24", "r²SCAN": "under 1e-24"}, "in_HSE06": {"coupling_eV_per_u½Å": 0.021, "coupling_taken_at": "Mg_B(-1)", "Sommerfeld_factor_at_300_K": 1.0}}, "hole_capture": {"reaction": "Mg_B(-1) + h⁺ → Mg_B(0)", "centre": "attractive", "energy_released_eV": {"HSE06": 1.84, "DD-r²SCAN": 2.46, "HISS": 2.21, "r²SCAN": 1.53}, "barrier_rests_on_an_extended_curve_in": "HSE06, DD-r²SCAN, HISS and r²SCAN", "Marcus's_barrier_eV": {"HSE06": 0.6, "DD-r²SCAN": 0.97, "HISS": 0.65, "r²SCAN": 0.45}, "emitted_light_eV": {"HSE06": 1.27, "DD-r²SCAN": 1.74, "HISS": 1.47, "r²SCAN": 1.04}, "its_width_at_0_K_eV": {"HSE06": 0.42, "DD-r²SCAN": 0.47, "HISS": 0.53, "r²SCAN": 0.39}, "absorbed_light_that_frees_the_carrier_eV": {"HSE06": 2.5, "DD-r²SCAN": 3.25, "HISS": 3.03, "r²SCAN": 2.12}, "doubts_on_the_cross_section": "In HSE06 the capture releases over three times its relaxation energy, where one vibration gives far too little, and other routes usually take over. An attractive centre often captures much faster through its hydrogen-like states.", "direct_multiphonon_cross_section_at_300_K_cm²": {"HSE06": 2.2e-17, "DD-r²SCAN": 1.1e-19, "HISS": 8.8e-18, "r²SCAN": 2.3e-16}, "its_range_among_the_hybrids_in_decades": 2.3, "in_HSE06": {"coupling_eV_per_u½Å": 0.036, "coupling_taken_at": "Mg_B(0)", "Sommerfeld_factor_at_300_K": 37.0, "coefficient_at_300_K_cm³_per_s": 1.7e-10, "cross_section_cm²": {"150 K": 2.7e-17, "450 K": 2.7e-17}, "its_activation_energy_near_300_K_eV": 0.0}}, "agreement_between_methods": {"the_level_lies": {"in the gap's lower half": "HSE06, DD-r²SCAN, HISS and r²SCAN"}, "the_lower_barrier_on_the_curves_is": {"the hole's": "HSE06, DD-r²SCAN, HISS and r²SCAN"}, "the_electron's_capture_is": {"inverted": "HSE06, DD-r²SCAN, HISS and r²SCAN"}, "the_hole's_capture_is": {"inverted": "HSE06, DD-r²SCAN, HISS and r²SCAN"}, "range_of_λ_among_the_hybrids_as_percent_of_its_mean": 23}, "atoms_in_HSE06": {"orbital_that_takes_the_carrier": "By Löwdin's projections at x = 0.5 and one k-point, which can make like atoms differ, it has 49% on N2 (mostly p), 20% on N1 (mostly p) and 5% on N3 (mostly p), and 2% on the half of the atoms that is furthest from the defect.", "bonds_and_near_distances_that_change_most_Å_from_0_to_-1": ["N1–N2 2.71 → 2.85", "N2–Mg1 1.992 → 1.891", "N4–Mg1 2.168 → 2.251", "N1–Mg1 1.929 → 1.877", "B1–N2 1.432 → 1.385", "B1–N5 1.442 → 1.485", "B3–N6 1.441 → 1.483"], "columns": "atom | place at x = 0, in Å from the defect's middle | move to x = 1, in Å | moments at x = 0 and 1, in μB | Bader charges likewise", "nearest_atoms": ["Mg1 | -0.01 0.03 0.60 | -0.08 -0.10 -0.12 | 0.02 0.00 | 1.70 1.69", "N1 | -0.03 1.56 -0.58 | 0.04 0.09 0.30 | 0.18 0.00 | -2.15 -2.29", "N2 | -1.39 -0.79 -0.58 | 0.01 -0.02 -0.11 | 0.53 0.00 | -1.82 -2.29", "N3 | 1.41 -0.84 -0.32 | 0.04 0.00 0.04 | 0.03 0.00 | -2.27 -2.29", "N4 | 0.00 -0.03 2.77 | 0.00 -0.01 -0.04 | 0.00 0.00 | -2.34 -2.34", "B1 | -1.23 -2.21 -0.66 | -0.05 0.02 -0.01 | 0.03 0.00 | 2.28 2.28", "B2 | 1.25 2.16 -0.63 | 0.01 0.05 0.15 | 0.01 0.00 | 2.28 2.28", "B3 | -2.55 0.02 -0.70 | 0.02 -0.06 0.03 | 0.03 0.00 | 2.29 2.28", "N5 | 0.03 -2.91 -0.63 | -0.01 0.01 0.03 | 0.01 0.00 | -2.28 -2.29", "N6 | -2.52 1.46 -0.70 | 0.02 -0.02 0.11 | 0.01 0.00 | -2.29 -2.28"]}, "curves_in_HSE06": {"columns": "x | Q in u½Å | the cell's energy in eV above its own minimum, of Mg_B(0) | of Mg_B(-1). Brackets mark a point that the curve leaves out, as one charge's electrons are changing their state there or before it, and a dash one that wasn't obtained.", "points": ["-1.96 | -3.87 | 2.593 | 5.028", "-1.45 | -2.86 | 1.401 | 3.432", "-0.97 | -1.92 | 0.614 | 2.200", "-0.51 | -1.01 | 0.162 | 1.269", "0.00 | 0.00 | 0.000 | 0.545", "0.25 | 0.49 | 0.034 | 0.305", "0.50 | 0.99 | 0.130 | 0.135", "0.75 | 1.48 | 0.275 | 0.034", "1.00 | 1.97 | 0.454 | 0.000", "1.51 | 2.98 | (0.857) | 0.148", "2.01 | 3.97 | – | 0.625", "2.48 | 4.89 | – | 1.424", "2.95 | 5.82 | – | 2.616"]}, "host_crystal": {"primitive_cell_Å": ["2.5040 0.0000 0.0000", "-1.2520 2.1685 0.0000", "0.0000 0.0000 6.6610"], "supercell_matrix": [[-2, 3, -1], [-2, 3, 1], [5, 3, -1]], "nearest_image_Å": 12.8, "means_over_directions_in_r²SCAN": {"optical_permittivity": 3.82, "static_permittivity": 5.16, "mean_longitudinal_optical_phonon_meV": 189}, "masses_of_one_band_and_valley_in_HSE06": {"electron": {"density_of_states": 1.2, "harmonic_mean": 0.63}, "hole": {"density_of_states": 2.4, "harmonic_mean": 1.3}}}, "notes_on_the_results": {"notes_with_values_in_HSE06_unless_they_name_another_method": ["In Mg_B(0), Mg has left its site.", "In Mg_B(-1), Mg has left its site."]}, "run_times": ["HSE06 relaxation and search for lower electronic states in our DFT code, 3 runs (168 atoms): 16 to 36 s each on one H100.", "HSE06 in our DFT code: both charges' relaxations, the points of both curves, and the searches for lower electronic states (168 atoms): 104 s on one H100.", "HSE06 relaxation of the perfect supercell, and band edges in the primitive cell, in our DFT code (168 atoms): 11 s on one H200.", "HSE06 electron–phonon couplings with the band edges in our DFT code (168 atoms): 149 s on one H100.", "DD-r²SCAN in our DFT code: both charges' relaxations, the points of both curves, and the searches for lower electronic states (168 atoms): 189 s on one H100.", "DD-r²SCAN relaxation of the perfect supercell, and band edges in the primitive cell, in our DFT code (168 atoms): 18 s on one H200.", "HISS in our DFT code: both charges' relaxations, the points of both curves, and the searches for lower electronic states (168 atoms): 169 s on one H100.", "HISS relaxation of the perfect supercell, and band edges in the primitive cell, in our DFT code (168 atoms): 29 s on one H100.", "r²SCAN in our DFT code: both charges' relaxations, the points of both curves, and the searches for lower electronic states (168 atoms): 447 s on 32 vCPUs (AMD EPYC 9755).", "r²SCAN relaxation of the perfect supercell, and band edges in the primitive cell, in our DFT code (168 atoms): 11 s on 32 vCPUs (AMD EPYC)."]}